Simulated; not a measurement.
{"property": "XPS core-level shifts at a defect", "host": "β-Si₃N₄", "formula": "Si3N4", "space_group": "P6_3/m", "defect": "Sn on a site of Si", "symbol": "Sn_Si(0)", "charge": 0, "series": ["Core-level shifts of the host's atoms around a guest on a site of Si in β-Si₃N₄"], "method": "Every value is calculated by DFT, and not measured, in the plane-wave PAW program VASP 6.6.1. The cell has 168 sites, on a lattice from r²SCAN in our DFT code, with one mean-value k-point, a cutoff of 410 eV and the PAW files N, Si_GW and Sn_d. The start is the lowest state of this charge in an earlier search of many sites, shapes and spins, in r²SCAN and HSE06. Its relaxation is in the meta-GGA r²SCAN, as a closed shell. That state's bonds, charges and core levels are used to choose at most three atoms, within 5.5 Å of the defect. On that structure, r²SCAN, the screened hybrid HSE06 and the GGA PBEsol give each one's binding energy as the difference of two total energies (ΔSCF), without and with a whole core hole. Its electron leaves the cell, the valence electrons relax, and the atoms and the other core electrons are held. The hole has no spin, and there is no spin–orbit coupling. Such an energy holds a constant of the PAW file, so only its shift is given, from a reference in the same supercell. Our own code aligns each cell with the perfect one by its far atoms' core levels, and takes out the potential of a charged defect's images, as Kumagai and Oba's point charges (Phys. Rev. B 89, 195205) in the crystal's calculated static permittivity. Bader charges are from critic2, with the smooth valence density summed in the whole density's basins, so they can differ from all-electron ones. The warm-ups start from neutral atoms' density, which in a charged cell draws a harmless warning from VASP's mixer (BRMIX).", "definitions": "A positive shift is to a higher binding energy. It's that between two peaks of one sample, with one Fermi level, in the limit of few defects. A defect that moves the Fermi level also moves all the peaks together, which isn't counted. A charged defect's own potential is counted, with no screening by free carriers or by a nearby defect of the other sign. The initial-state part is from the Kohn–Sham core level in the ground state, and the screening part is the rest, which is negative where the electrons screen the hole better than at the reference. The final state is the one that an SCF with a closed shell reached, and there are no satellites, widths or intensities. Few atoms lie beside a dilute defect, so a shift doesn't show that its peak could be seen. A small v is a vacancy.", "lab_check": "This method missed its lab check, whose mark was a mean miss of 25%. On 36 shifts of a host's atom with one or two known bonds changed, r²SCAN's mean miss was 0.63 eV, or 56% of the measured shifts' mean size (59% in HSE06 and 52% in PBEsol). Of the 34 that were measured at 0.3 eV or more, it gave 33 the right sign and 1 almost no shift, but it gave the smaller shift of Si–H in silicon the wrong sign. All are lines of O, C, Si, Ge or As, so no metal's line was checked, and none was measured at a lone defect in a bulk crystal. They are of the same bond at a surface, at an interface or in a film, where its strain, screening and charge differ. Our shift was too large in 13 of the 14 where our defect was charged (mostly O–H), and too small in 15 of the 22 where it was neutral. On 6 shifts between two forms of a guest, mostly in heavily doped or implanted samples, r²SCAN's mean miss was 2.55 eV (89%), with every sign right. Most of that miss is from two shifts in SiO₂ between forms of opposite charge, which it made about 2.5 times too large.", "known_error": "In our tests in r²SCAN, a cell about twice as large moved 35 shifts at 16 charged defects by a mean 0.02 eV (1.5% of their mean size) and at most 0.08, and 12 shifts at 6 neutral ones by a mean 0.04 eV (6%) and at most 0.15, at a deep defect in silicon. A cutoff of 600 eV with harder PAW files for the light elements moved 20 shifts by a mean 0.01 eV (0.7%). Like atoms' core levels in the perfect cells differ by up to 0.04 eV, and mostly by under 0.01, so a shift of under 0.1 eV means little. Searching 61 defects again, with three times the random moves, found a lower state at 7 of their 183 stable charges (4%).", "notes": ["Sn's own line isn't given, as this defect is the reference for Sn's other forms in this crystal.", "In our tests on a few gas molecules, the frozen core of this PAW file for Si made Si 2p shifts about 10% larger than all-electron ΔSCF's in PySCF with bonds to F or Cl, and about 20% with bonds to O."], "lines": [{"line": "N 1s", "atom": "N2", "which": "the N whose bonds the defect changes most, or one of several such, which is on or near a site of its own, 2.0 Å from the nearest part of the defect", "neighbours_in_r²SCAN": "2 Si at 1.70 Å and 1 Sn at 1.97 Å", "Bader_charge_in_r²SCAN_e": -2.08, "against": "the line of N on the same kind of site in the perfect crystal", "shift_eV": {"r²SCAN": -0.33, "HSE06": -0.31, "PBEsol": -0.3}, "shift_from_the_mean_line_of_all_its_sites_eV": {"r²SCAN": -0.23, "HSE06": -0.21, "PBEsol": -0.2}, "agreement_between_methods": "The three methods agree on the sign. They span 0.03 eV, or 10% of their mean size.", "parts_in_r²SCAN_eV": {"initial_state": -0.11, "screening": -0.22}, "alignment_and_images_included_in_r²SCAN_eV": 0.1, "reference_sites_in_r²SCAN": [{"is_this_atom's": true, "share": 0.75, "neighbours": "3 Si at 1.73 to 1.74 Å", "Bader_charge_e": -2.31, "shift_from_the_mean_eV": 0.1}, {"share": 0.25, "neighbours": "3 Si at 1.73 Å", "Bader_charge_e": -2.31, "shift_from_the_mean_eV": -0.3}]}, {"line": "N 1s", "atom": "N6", "which": "of the N at and around the defect, the one with the largest initial-state shift, which is on or near a site of its own, 3.0 Å from the nearest part of the defect", "neighbours_in_r²SCAN": "3 Si at 1.75 to 1.76 Å", "Bader_charge_in_r²SCAN_e": -2.31, "against": "the line of N on the same kind of site in the perfect crystal", "shift_eV": {"r²SCAN": 0.24, "HSE06": 0.25, "PBEsol": 0.23}, "shift_from_the_mean_line_of_all_its_sites_eV": {"r²SCAN": 0.34, "HSE06": 0.35, "PBEsol": 0.33}, "agreement_between_methods": "The three methods agree on the sign. They span 0.02 eV, or 8% of their mean size.", "parts_in_r²SCAN_eV": {"initial_state": 0.34, "screening": -0.1}, "alignment_and_images_included_in_r²SCAN_eV": 0.1, "reference_sites_in_r²SCAN": [{"is_this_atom's": true, "share": 0.75, "neighbours": "3 Si at 1.73 to 1.74 Å", "Bader_charge_e": -2.31, "shift_from_the_mean_eV": 0.1}, {"share": 0.25, "neighbours": "3 Si at 1.73 Å", "Bader_charge_e": -2.31, "shift_from_the_mean_eV": -0.3}]}, {"line": "Si 2p", "atom": "Si12", "which": "of the Si at and around the defect, the one with the largest initial-state shift, which is on or near a site of its own, 3.1 Å from the nearest part of the defect", "neighbours_in_r²SCAN": "4 N at 1.69 to 1.74 Å", "Bader_charge_in_r²SCAN_e": 3.09, "against": "the line of Si in the perfect crystal", "shift_eV": {"r²SCAN": -0.17, "HSE06": -0.17, "PBEsol": -0.16}, "agreement_between_methods": "The three methods agree on the sign. They span 0.01 eV, or 6% of their mean size.", "parts_in_r²SCAN_eV": {"initial_state": -0.17, "screening": 0.0}, "alignment_and_images_included_in_r²SCAN_eV": 0.1, "reference_sites_in_r²SCAN": [{"neighbours": "4 N at 1.73 to 1.74 Å", "Bader_charge_e": 3.08}]}], "structure_in_r²SCAN": {"shape": "One Sn lies on a 4-fold site of Si, with 4 N at 1.97 to 1.98 Å.", "largest_force_eV_per_Å": 0.03, "triplet_above_the_closed_shell_at_this_structure_and_k_point_eV": 5.07, "nearest_and_most_shifted_atoms": {"columns": "atom, x, y and z (Å from the defect's middle), Bader charge (e), and initial-state shift (eV; N 1s and Si 2p) from its own site in the perfect crystal, or for one of the defect's own atoms from its reference", "rows": ["Sn1 0.000 0.000 0.000 +2.17 –", "N2 -0.095 1.028 -1.677 -2.08 -0.11", "N3 1.520 -1.253 -0.001 -2.08 -0.14", "N4 -0.096 1.028 1.678 -2.08 -0.11", "N5 -1.597 -1.176 0.001 -2.12 -0.20", "N6 2.671 1.280 -0.001 -2.31 +0.34", "Si7 -0.078 -0.041 2.993 +3.09 -0.13", "Si8 -0.078 -0.041 -2.993 +3.09 -0.13", "Si9 3.007 -0.443 -0.002 +3.09 -0.07", "Si10 -0.270 2.710 -1.505 +3.09 -0.08", "Si11 -0.269 2.710 1.507 +3.09 -0.08", "Si12 1.161 -2.908 0.004 +3.09 -0.17", "Si13 -2.315 -1.612 -1.477 +3.09 -0.14", "Si14 -2.314 -1.613 1.479 +3.09 -0.14", "N15 -1.091 3.067 0.002 -2.31 +0.18", "N16 1.311 -1.084 2.900 -2.31 +0.15", "N17 1.312 -1.083 -2.902 -2.31 +0.15"]}, "primitive_cell_Å": ["0.0000 0.0000 -2.9061", "3.8027 -6.5865 0.0000", "-7.6055 0.0000 0.0000"], "supercell_matrix": [[0, 2, 1], [0, 1, -1], [-4, -1, 0]], "nearest_image_Å": 13.2}, "run_times": ["r²SCAN relaxation in VASP, with core levels and a triplet's single point (168 atoms): 380 s on 16 vCPUs (Intel Xeon).", "r²SCAN relaxation of the perfect cell in VASP, with core levels and Bader charges (168 atoms): 447 s on 16 vCPUs (AMD EPYC).", "r²SCAN single point in VASP, and its Bader charges in critic2, 2 runs (168 atoms): 177 to 265 s each on 16 vCPUs (AMD EPYC, Intel Xeon).", "r²SCAN single points without a core hole and with each, in VASP, from a semilocal warm-up, 3 runs (168 atoms): 382 to 1,219 s each on 16 vCPUs (AMD EPYC, Intel Xeon).", "HSE06 single point without a core hole, in VASP, from a semilocal warm-up, 2 runs (168 atoms): 684 to 872 s each on 16 vCPUs (AMD EPYC, Intel Xeon).", "HSE06 single point with a core hole, in VASP, from a semilocal warm-up, 6 runs (168 atoms): 693 to 873 s each on 16 vCPUs (AMD EPYC, Intel Xeon).", "PBEsol single points without a core hole and with each, in VASP, from a semilocal warm-up, 3 runs (168 atoms): 148 to 384 s each on 16 vCPUs (AMD EPYC, Intel Xeon).", "PBEsol single point without a core hole, in VASP, from a semilocal warm-up (168 atoms): 168 s on 16 vCPUs (AMD EPYC)."]}